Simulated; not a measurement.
{"material": "amorphous SiO₂/largely crystalline HfO₂ with an oxide layer of 75% Sn and 25% Na", "family": "dipole layers between amorphous silica and largely crystalline hafnia", "design": {"dopant": "Na", "codopant": "Sn", "share": 75}, "added_cations_1e14_per_cm2": {"Na": 1.81, "Sn": 5.44}, "method": "Learned potentials made this structure. NEP89 quenched the two films, and PET-MAD relaxed them, and then, with every mass set to 25 u, melted the middle of the stack at 5000 K, held it at 3200 K for 4.5 ps, cooled it to 1400 K in 9 ps and then to 100 K, and relaxed it. r²SCAN at 500 eV (PAW, Γ point, dipole correction) then relaxed it for up to 12 steps, towards 0.12 eV/Å. Atoms tagged 0 stayed where the potentials put them, and those tagged 2 moved as one body. The undoped stacks' and crystalline oxides' values were calculated beforehand in the DFT code, with the same PAW files. A threshold shift is the vacuum step of a blank, which is the same stack with a layer of HfO₂, less this stack's.", "check_against_measurements": "This method missed its check: for six elements, differences between mean shifts were 0.32 V off, where 0.25 was allowed and predicting no change gives 0.44. That supports a large change's direction, and not its size. The other quantities are unchecked. No measured shift was compared for Na. No measured shift was compared for Sn.", "limits": "There is no silicon channel, gate metal or fixed charge, and the layer was put at the interface by hand. The potentials have no explicit long-range electrostatics. PET-MAD's energies favour large dipoles more than r²SCAN's do, so it probably exaggerates differences between layers. The slab's free faces can set its gap. The melt's height is fixed by an assumed volume for each oxide, which the added thickness mostly repeats.", "note": "This is one small glass. Its step scatters from glass to glass by 0.6 to 1.2 V, depending on the layer, so only the mean of many is a prediction. A state's shares are as the DFT code divides it among the atoms, and another division would give other shares.", "zero_of_the_shifts": "The blank only adds HfO₂ to HfO₂, which should shift nothing, yet its vacuum step lies 0.26 ± 0.05 V from that of the stack with no layer, for an unknown cause. So the zero of these shifts is unsure by about that much, and those from the blank were mostly more negative than the measured ones.", "threshold_shift_of_all_cells_V": {"mean": -0.454, "standard_error": 0.077, "cells": 123, "mean_from_the_stack_with_no_layer": -0.196}, "r2SCAN": {"vacuum_step_hafnia_less_silica_eV": -1.845, "slab_gap_eV": 3.175, "highest_filled_state_shares": {"Si": 0.0, "O": 0.95, "Hf": 0.05, "Sn": 0.0, "Na": 0.0}, "lowest_empty_state_shares": {"Si": 0.06, "O": 0.55, "Hf": 0.06, "Sn": 0.33, "Na": 0.01}, "threshold_shift_V": 0.337, "largest_force_left_eV_per_angstrom": 0.103, "dopants": {"Na": {"effective_coordination_number": 5.38, "oxygen_bond_angstrom": 2.475, "share_of_its_oxygens_on_Si": 0.92, "share_of_its_oxygens_on_Hf": 0.08}, "Sn": {"effective_coordination_number": 5.14, "oxygen_bond_angstrom": 2.037, "share_of_its_oxygens_on_Si": 0.59, "share_of_its_oxygens_on_Hf": 0.52}}, "Si_O_Si_bridges": 38, "oxygens_on_one_Si": 20, "O_O_bonds": 0}, "structure_from_the_learned_potentials": {"cell_angstrom": [10.5, 10.5, 29.0], "elements": "Si O O O O O O Si O Si O O Si O Si Si O O O O O O O Si O Si Si Si O Si O O Si O Si O O O Si Si O O O O O O Si Si O O O O O O Si Si O O O O O Si Si O O O O Si O Si O Si O Hf Hf O Hf Hf Hf O O Hf Hf O O Hf Hf O Hf O O O O O O O Hf O Hf Hf O O O Hf O O O O O O Hf O O Hf O O O Hf O O O Hf O O O Hf O Hf O O O O O O O Hf Hf O Hf Hf O O O O O Sn O O O O Sn Sn O O O Na Sn O O Na O O O Sn Sn", "tags": "000101010101000101100110101010011100000101101001111000110010110010111110122221212221221211212122211112212211221111111222222112211121212112212111111111111111111111111", "positions_angstrom": [[4.192, 7.309, 6.275], [10.113, 2.678, 6.951], [5.676, 0.878, 5.153], [4.285, 5.052, 12.355], [7.445, 2.252, 6.658], [5.962, 9.137, 18.164], [2.158, 2.069, 6.429], [7.43, 8.277, 15.278], [2.629, 6.923, 6.047], [3.642, 5.453, 16.388], [1.363, 6.406, 8.375], [2.47, 5.977, 10.721], [7.486, 5.762, 8.609], [6.693, 7.176, 8.496], [5.198, 10.013, 5.972], [9.163, 0.189, 9.533], [8.448, 8.192, 6.408], [7.63, 5.365, 10.165], [8.976, 6.544, 12.088], [10.499, 6.681, 6.008], [5.989, 3.708, 5.285], [3.612, 3.53, 10.261], [10.419, 6.472, 14.366], [3.377, 1.341, 7.225], [0.358, 8.404, 12.947], [1.363, 6.176, 6.748], [8.092, 2.828, 12.505], [5.959, 2.256, 6.035], [4.256, 1.124, 11.54], [1.162, 3.162, 7.111], [6.44, 9.789, 6.993], [7.525, 4.365, 12.598], [1.05, 6.139, 9.951], [0.242, 10.424, 9.263], [8.837, 1.728, 7.256], [5.156, 6.067, 5.915], [8.263, 9.516, 8.811], [6.666, 4.734, 7.655], [5.213, 7.354, 9.113], [0.239, 3.498, 11.443], [4.788, 8.552, 5.369], [4.393, 6.688, 17.103], [4.851, 5.897, 9.798], [4.737, 2.256, 7.135], [9.119, 10.223, 11.134], [1.644, 3.34, 8.667], [6.424, 5.077, 6.061], [5.44, 1.241, 12.658], [5.626, 10.11, 12.905], [4.833, 2.157, 13.895], [9.254, 2.83, 11.358], [8.926, 6.031, 7.926], [8.643, 1.626, 8.863], [3.774, 10.405, 6.641], [4.905, 2.591, 15.498], [7.596, 5.732, 11.747], [4.245, 7.67, 7.872], [7.83, 5.786, 5.56], [5.076, 8.54, 10.252], [1.404, 4.589, 6.424], [8.413, 8.223, 13.967], [9.617, 7.378, 13.293], [8.938, 6.659, 6.415], [8.978, 0.225, 6.643], [6.842, 1.866, 12.135], [2.813, 1.052, 8.722], [0.233, 4.807, 10.464], [2.473, 2.437, 9.714], [1.394, 2.376, 10.972], [3.824, 5.085, 10.777], [6.438, 6.763, 12.213], [8.029, 9.513, 7.201], [7.805, 4.152, 20.274], [9.596, 1.489, 23.42], [4.348, 9.322, 22.319], [0.849, 7.883, 23.844], [6.097, 1.487, 23.421], [9.376, 5.356, 19.752], [9.596, 6.738, 23.419], [3.515, 7.984, 12.979], [2.598, 8.205, 22.027], [7.846, 9.325, 22.323], [2.597, 6.735, 23.416], [8.127, 7.374, 16.503], [0.843, 5.442, 23.786], [0.847, 4.071, 22.318], [7.716, 8.184, 18.598], [7.842, 5.445, 23.793], [2.757, 0.447, 19.688], [9.276, 9.309, 18.313], [7.848, 2.637, 23.847], [7.576, 9.798, 15.867], [6.097, 2.957, 22.031], [2.418, 9.618, 15.0], [7.848, 7.886, 23.847], [4.346, 7.883, 23.845], [7.845, 4.075, 22.321], [4.67, 6.731, 19.731], [4.127, 8.193, 18.43], [6.117, 0.275, 19.561], [7.527, 9.392, 20.2], [2.597, 2.955, 22.026], [4.345, 2.634, 23.845], [1.84, 7.876, 14.476], [7.842, 0.196, 23.795], [9.585, 0.236, 21.836], [4.309, 4.243, 20.191], [4.504, 1.412, 19.546], [0.849, 2.633, 23.844], [2.592, 0.231, 21.834], [2.872, 5.626, 19.74], [7.484, 1.262, 18.262], [2.188, 9.989, 11.508], [2.17, 0.653, 16.247], [0.387, 10.291, 16.862], [3.174, 6.253, 14.957], [2.736, 4.83, 17.711], [0.847, 9.321, 22.319], [9.595, 8.21, 22.031], [6.092, 0.234, 21.835], [0.843, 0.192, 23.788], [4.347, 4.072, 22.318], [2.593, 5.481, 21.834], [1.775, 1.789, 18.341], [8.696, 4.591, 15.778], [6.097, 6.735, 23.42], [6.091, 5.484, 21.833], [6.07, 5.18, 19.73], [0.961, 7.612, 16.35], [0.702, 4.517, 16.188], [4.347, 0.192, 23.791], [9.548, 3.958, 18.352], [6.098, 8.208, 22.032], [9.475, 2.159, 16.546], [9.584, 5.485, 21.834], [7.75, 3.309, 17.141], [1.007, 3.57, 17.968], [9.596, 2.959, 22.031], [2.597, 1.486, 23.418], [0.767, 8.709, 18.233], [4.346, 5.441, 23.79], [4.263, 9.464, 20.14], [9.982, 6.769, 18.375], [1.005, 4.568, 19.884], [7.676, 6.583, 19.713], [4.059, 9.542, 11.676], [5.984, 7.654, 14.87], [2.252, 7.358, 18.964], [4.373, 4.162, 15.709], [8.732, 2.357, 13.899], [10.24, 3.24, 14.825], [4.877, 6.628, 13.493], [6.511, 4.604, 17.93], [6.446, 2.555, 15.911], [0.292, 7.477, 10.386], [2.647, 2.526, 13.025], [8.9, 0.315, 16.996], [3.954, 1.578, 16.291], [1.103, 9.619, 20.028], [7.3, 8.999, 11.787], [1.345, 2.053, 15.153], [2.759, 9.741, 17.924], [0.575, 3.807, 13.011], [9.892, 6.178, 16.333], [0.486, 9.324, 10.952]]}, "structure_after_r2SCAN": {"cell_angstrom": [10.5, 10.5, 29.0], "elements": "Si O O O O O O Si O Si O O Si O Si Si O O O O O O O Si O Si Si Si O Si O O Si O Si O O O Si Si O O O O O O Si Si O O O O O O Si Si O O O O O Si Si O O O O Si O Si O Si O Hf Hf O Hf Hf Hf O O Hf Hf O O Hf Hf O Hf O O O O O O O Hf O Hf Hf O O O Hf O O O O O O Hf O O Hf O O O Hf O O O Hf O O O Hf O Hf O O O O O O O Hf Hf O Hf Hf O O O O O Sn O O O O Sn Sn O O O Na Sn O O Na O O O Sn Sn", "tags": "000101010101000101100110101010011100000101101001111000110010110010111110122221212221221211212122211112212211221111111222222112211121212112212111111111111111111111111", "positions_angstrom": [[4.192, 7.309, 6.275], [10.113, 2.678, 6.951], [5.676, 0.878, 5.153], [4.349, 4.94, 12.272], [7.445, 2.252, 6.658], [6.198, 8.894, 17.881], [2.158, 2.069, 6.429], [7.579, 8.122, 15.078], [2.629, 6.923, 6.047], [3.831, 5.256, 16.14], [1.363, 6.406, 8.375], [2.49, 5.905, 10.714], [7.486, 5.762, 8.609], [6.693, 7.176, 8.496], [5.198, 10.013, 5.972], [9.184, 0.191, 9.511], [8.448, 8.192, 6.408], [7.634, 5.228, 10.11], [9.073, 6.385, 11.94], [10.499, 6.681, 6.008], [5.989, 3.708, 5.285], [3.675, 3.492, 10.179], [10.553, 6.349, 14.14], [3.377, 1.341, 7.225], [0.441, 8.341, 12.82], [1.363, 6.176, 6.748], [8.205, 2.688, 12.36], [5.959, 2.256, 6.035], [4.377, 1.04, 11.345], [1.162, 3.162, 7.111], [6.44, 9.789, 6.993], [7.626, 4.218, 12.545], [1.078, 6.118, 9.935], [0.259, 10.416, 9.202], [8.837, 1.728, 7.256], [5.156, 6.067, 5.915], [8.263, 9.516, 8.811], [6.666, 4.734, 7.655], [5.213, 7.354, 9.113], [0.31, 3.459, 11.339], [4.788, 8.552, 5.369], [4.631, 6.459, 16.845], [4.857, 5.894, 9.764], [4.737, 2.256, 7.135], [9.179, 10.221, 11.108], [1.644, 3.34, 8.667], [6.424, 5.077, 6.061], [5.57, 1.149, 12.447], [5.708, 10.038, 12.785], [4.994, 2.093, 13.658], [9.354, 2.765, 11.214], [8.926, 6.031, 7.926], [8.643, 1.626, 8.863], [3.774, 10.405, 6.641], [5.108, 2.436, 15.262], [7.68, 5.58, 11.681], [4.245, 7.67, 7.872], [7.83, 5.786, 5.56], [5.142, 8.537, 10.223], [1.404, 4.589, 6.424], [8.505, 8.095, 13.74], [9.726, 7.267, 13.099], [8.938, 6.659, 6.415], [8.978, 0.225, 6.643], [6.975, 1.742, 11.912], [2.813, 1.052, 8.722], [0.258, 4.78, 10.392], [2.513, 2.423, 9.668], [1.478, 2.337, 10.941], [3.861, 5.036, 10.715], [6.534, 6.629, 12.124], [8.029, 9.513, 7.201], [8.034, 3.905, 19.959], [9.85, 1.237, 23.109], [4.602, 9.071, 22.008], [1.104, 7.632, 23.532], [6.351, 1.236, 23.109], [9.601, 5.118, 19.463], [9.85, 6.487, 23.108], [3.635, 7.846, 12.806], [2.852, 7.954, 21.715], [8.1, 9.074, 22.011], [2.852, 6.484, 23.105], [8.312, 7.162, 16.24], [1.098, 5.191, 23.474], [1.101, 3.82, 22.006], [7.955, 7.946, 18.307], [8.096, 5.193, 23.481], [2.999, 0.222, 19.393], [9.525, 9.066, 18.049], [8.102, 2.386, 23.535], [7.783, 9.621, 15.69], [6.352, 2.706, 21.72], [2.592, 9.45, 14.742], [8.103, 7.635, 23.536], [4.601, 7.632, 23.534], [8.1, 3.823, 22.009], [4.904, 6.503, 19.438], [4.36, 7.971, 18.141], [6.34, 0.024, 19.283], [7.777, 9.16, 19.9], [2.852, 2.704, 21.714], [4.599, 2.383, 23.534], [1.967, 7.726, 14.232], [8.097, -0.056, 23.484], [9.839, -0.016, 21.524], [4.554, 4.011, 19.88], [4.743, 1.177, 19.244], [1.104, 2.382, 23.533], [2.847, -0.02, 21.523], [3.111, 5.395, 19.449], [7.733, 1.048, 18.014], [2.24, 9.958, 11.474], [2.386, 0.478, 15.982], [0.612, 10.096, 16.606], [3.317, 6.088, 14.756], [2.945, 4.609, 17.439], [1.102, 9.07, 22.007], [9.85, 7.958, 21.72], [6.347, -0.017, 21.524], [1.098, -0.059, 23.476], [4.601, 3.821, 22.006], [2.848, 5.229, 21.522], [2.001, 1.563, 18.062], [8.895, 4.375, 15.541], [6.352, 6.484, 23.108], [6.345, 5.232, 21.522], [6.304, 4.961, 19.428], [1.167, 7.404, 16.11], [0.905, 4.337, 15.937], [4.602, -0.059, 23.479], [9.77, 3.734, 18.07], [6.352, 7.957, 21.72], [9.701, 1.939, 16.311], [9.839, 5.233, 21.523], [7.956, 3.076, 16.904], [1.22, 3.341, 17.684], [9.851, 2.708, 21.72], [2.852, 1.234, 23.106], [1.012, 8.49, 17.956], [4.601, 5.19, 23.478], [4.511, 9.234, 19.843], [10.197, 6.534, 18.095], [1.246, 4.317, 19.591], [7.913, 6.35, 19.419], [4.102, 9.5, 11.623], [6.103, 7.555, 14.726], [2.49, 7.129, 18.678], [4.587, 4.001, 15.442], [8.889, 2.136, 13.703], [10.395, 3.04, 14.617], [4.99, 6.506, 13.385], [6.733, 4.409, 17.621], [6.647, 2.348, 15.669], [0.346, 7.472, 10.368], [2.87, 2.699, 12.878], [9.142, 0.102, 16.778], [4.159, 1.418, 16.047], [1.352, 9.388, 19.748], [7.332, 8.903, 11.556], [1.539, 1.893, 14.921], [2.993, 9.524, 17.63], [0.658, 3.789, 12.894], [10.092, 5.966, 16.079], [0.536, 9.337, 10.884]]}, "run_times": ["melt and quench of 2 cells with the learned potential PET-MAD, 64 runs (165 atoms): 2,116 to 9,102 s each on 4 vCPUs (AMD EPYC, Intel Xeon).", "r²SCAN relaxation, 128 runs (165 atoms): 138 to 1,027 s each on 16 vCPUs (AMD EPYC, Intel Xeon).", "HSE06 single point, 4 runs (165 atoms): 750 to 912 s each on 16 vCPUs (Intel Xeon)."]}